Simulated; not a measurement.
{"formula": "CaNiP4O12", "space_group": "C2/c", "property": "magnetic ground state among collinear orders", "method": {"name": "r²SCAN+U (U = 2.4 eV on Ni)", "program": "dft", "known_error": "On oxides and halides with a U in our tests, it told rightly whether a magnet has a net moment or is an antiferromagnet in 158 of 184, missed measured ordered moments by 0.3 μB on average, and gave an order to 10 of 11 that really have none. Its competing phases and elements may have used one too. Put on one zero, their energies agreed within 0.13 meV per atom in nine of ten, but about one magnetic run in fifty ended in another state."}, "notes": ["The moments are spins alone, and a site's is that within a sphere whose radius is about 0.4 of its atom's shortest bond.", "In our tests on oxides of divalent Mn or Ni, the gap in r²SCAN with a U was mostly too narrow, by up to 1.8 eV."], "caution": "Some of these results are doubtful; see the notes after them.", "structure": {"cell": {"a": 12.15, "b": 8.711, "c": 9.785, "beta": 118.21}, "sites": [["Ca", "4e", 0, 0.5509, 0.25], ["Ni", "4c", 0.25, 0.25, 0], ["P", "8f", 0.0024, 0.2195, 0.4704], ["P", "8f", 0.1919, 0.0017, 0.6975], ["O", "8f", 0.0393, 0.3609, 0.4209], ["O", "8f", 0.0583, 0.2346, 0.9266], ["O", "8f", 0.0863, 0.1188, 0.1789], ["O", "8f", 0.1227, 0.1121, 0.5512], ["O", "8f", 0.2119, 0.4163, 0.8289], ["O", "8f", 0.2356, 0.0849, 0.845]], "relaxed_in": "r²SCAN+U (U = 2.4 eV on Ni)", "starting_structure": "a calculated one from the Materials Project"}, "values": {"magnetic_order": "antiferromagnetic", "kind_of_order_is_decided_in_this_method": true, "net_moment_μB_per_formula_unit": 0.0, "site_moments_μB": {"Ni": [1.75, -1.75]}, "list_of_orders": [{"order": "the ground state's order (spins opposed in all of the Ni–Ni pairs at 5.72 Å, all at 6.55 Å and none at 7.48 Å)", "energy_meV_per_magnetic_atom": -3.1}, {"order": "spins opposed in none of the Ni–Ni pairs at 5.72 Å, all at 6.55 Å and all at 7.48 Å", "energy_meV_per_magnetic_atom": -3.1}, {"order": "spins opposed in half of the Ni–Ni pairs at 5.72 Å, half at 6.55 Å and none at 7.48 Å", "energy_meV_per_magnetic_atom": -1.6}, {"order": "spins opposed in half of the Ni–Ni pairs at 5.72 Å, half at 6.55 Å and all at 7.48 Å", "energy_meV_per_magnetic_atom": -1.5}, {"order": "parallel spins", "energy_meV_per_magnetic_atom": 0}]}, "ground_state": {"method": "r²SCAN+U", "program": "dft", "energy_above_hull_meV_per_atom": 2}, "notes_on_the_results": {"notes": ["By their coarse meshes of k-points, the list's energies can be several meV off.", "Spins are opposed in all of the Ni–Ni pairs at 5.72 Å and in all at 6.55 Å. The spins form alternating (001) layers, 4.3 Å apart.", "This is the lowest state found from seven collinear starts. The list's distances and energies, per Ni, are from rougher runs with fewer k-points, on the structure relaxed from parallel spins. With the full k-points, and relaxed only where that promised a gain, this state lies 3.1 meV per Ni below parallel spins. Relaxing this order promised next to no gain, so its structure is the one to which the parallel start relaxed. The list leaves out further states, from 0.0 up."]}}